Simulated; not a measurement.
{"formula": "Cu2MgSnTe4", "space_group": "I-42m", "property": "point defect", "of": {"defect": "Mg on Sn's site"}, "method": {"name": "HSE06 supercell at one k-point, with the atoms held where r²SCAN+rVV10 left them after a search in PBEsol, and corrected for its size", "program": "VASP 6.6.1, with our DFT code for the band gap and the permittivities, our DFT code for the step to the valence-band top, and pydefect 0.10.1 for the correction", "known_error": "This sort of defect wasn't checked systematically, but donors' levels deeper than 0.1 eV were 0.3 eV from measured ones on average, and anion vacancies' 0.5 eV. Any check of this hybrid's levels against measurement, here or in the notes, used r²SCAN's step from the supercell's highest filled level to the valence-band top. None was repeated with the hybrid's own step, which is used here. That step is calculated in our DFT code, and is taken to be the same in VASP."}, "notes": ["Charges from 0 to −2 were calculated, in a supercell of 48 atoms whose images lie 11.6 Å apart. There, at one mean-value k-point, away from Γ, VASP relaxed nine defect structures with PBEsol, and then, with r²SCAN+rVV10, the best at each charge that the defect held. A relaxation stops, often at its first step in the second functional, once it is predicted to gain under 4 meV more in the first or 8 meV in the second, and that gain is counted. One that runs out of steps may have up to 50 meV left. The size correction (after Kumagai and Oba) uses a static permittivity of 11.1 to 12.1 by axis, from our DFT code's perturbation theory with r²SCAN. That functional gives this crystal a direct gap of only 0.41 eV, so the permittivity is a rough one, from a coarse k-mesh that avoids the points of high symmetry.", "This Mg has no valence electron left to give once the defect's charge is −2, so at 0 the further holes are on the host's atoms. Only the nearest neighbours are listed, so longer bonds may be left out.", "The remaining notes are on the crystal's structure and ground state.", "The ground state's two gaps alone don't show whether spin–orbit coupling has inverted the bands.", "r²SCAN+rVV10 puts Cu's and Ag's filled d levels too high, so such a compound's gap is typically 0.6 to 1.1 eV too narrow, and can close.", "With spin–orbit coupling a gap in r²SCAN+rVV10 is usually too narrow, unless the bands are inverted, so it needn't be nearer the real one than the gap without."], "caution": "Some of these results are doubtful; see the notes after them.", "structure": {"cell": {"a": 6.197, "c": 12.299}, "sites": [["Cu", "4d", 0, 0.5, 0.25], ["Mg", "2a", 0, 0, 0], ["Sn", "2b", 0, 0, 0.5], ["Te", "8i", 0.2497, 0.2497, 0.1405]], "relaxed_in": "r²SCAN+rVV10", "starting_structure": "a calculated one from the Open Quantum Materials Database"}, "values": {"host_band_gap_eV": 0.93, "stable_charges": [0, -1, -2], "further_charges_may_be_stable": true, "transition_levels": [{"charges": "0/-1", "above_valence_band_eV": null, "below_conduction_band_eV": null}, {"charges": "-1/-2", "above_valence_band_eV": null, "below_conduction_band_eV": null}]}, "ground_state": {"method": "r²SCAN+rVV10", "program": "our DFT code", "energy_above_hull_meV_per_atom": 28, "magnetic_order": "none"}, "notes_on_the_results": {"notes": ["VASP then ran HSE06 on three of the defect's structures and on the perfect cell, with the atoms held. Those are the states that were stable in r²SCAN or might become so, and the hybrid hasn't tested any other charge. The valence-band top is the perfect cell's highest level, moved by HSE06's own step from its k-point to the true top, and the gap of 0.9 eV is HSE06's by our DFT code. These values leave out spin–orbit coupling, which narrows the ground state's gap by 0.16 eV. The step from the perfect cell's highest filled level to the valence-band top is 0.16 eV, by two HSE06 runs in our DFT code on r²SCAN+rVV10's structures: the perfect supercell at its one k-point, and the crystal's own cell on a k-mesh. Having only one k-point shifts that level, usually downwards through the exact exchange, and counting the step from it cancels that error.", "A carrier is widely spread in the hybrid. In so small a cell its exchange with itself and the size correction then make its level too deep, so that isn't settled. In our tests such acceptors came out 0.15 to 0.35 eV deeper than measured.", "As the Fermi level rises through the gap, the defect's charge goes from 0 to −1, then −2. (0/−1) isn't settled, and came out 0.14 eV above the valence-band top and 0.79 eV below the conduction-band bottom. (−1/−2) isn't settled, and came out 0.44 eV above the valence-band top and 0.49 eV below the conduction-band bottom. No positive state was found to be stable in the gap.", "At a charge of −2, it has 4 Te at 2.75 Å, where Sn had 4 Te at 2.79 Å. At a charge of −1, with one unpaired electron, it has 4 Te at 2.75 Å, where Sn had 4 Te at 2.79 Å. At a charge of 0, it has 4 Te at 2.74 to 2.77 Å, where Sn had 4 Te at 2.79 Å.", "At a charge of 0 and −1 a carrier has a wide orbital, which in so small a cell gains up to 0.09 eV too much by exchange with itself, so it may be bound that much less.", "No run was made at a positive charge, since the search stops where PBEsol shows no level of the defect's own for more holes, so such a state isn't ruled out.", "In r²SCAN another spin lay about as low at a charge of 0. The hybrid wasn't run with that spin, so such a charge may be more stable than it seems here."]}, "run_times": {"this_property": ["Our DFT code, r²SCAN single point, 2 runs (8 atoms): 11 s (144 k-points) and 16 s (36 k-points) on 4 vCPUs (AMD EPYC).", "Our DFT code, r²SCAN single point with band energies, 3 runs (8 atoms): from 10 s (75 k-points, bands at 4 k-points) to 23 s (5×5×5 k-mesh, bands at 61 k-points) on 4 vCPUs (AMD EPYC), summing to 47 s.", "Our DFT code, HSE06 single point with band energies (8 atoms, 75 k-points, bands at 2 k-points): 76 s on 16 vCPUs (AMD EPYC).", "Our DFT code, HSE06 single point (8 atoms, 75 k-points): 31 s on 16 vCPUs (AMD EPYC).", "Our DFT code, r²SCAN DFPT permittivity and Born charges with their ground state (8 atoms, 32 k-points): 6.8 min on 4 vCPUs (AMD EPYC).", "Our DFT code, r²SCAN DFPT Γ-point phonons with their ground state (8 atoms, 32 k-points): 30 min on 4 vCPUs (AMD EPYC).", "pydefect, finite-size charge corrections, 9 runs: 2 to 4 s each on 4 vCPUs, summing to 25 s.", "Our DFT code, HSE06 single point of the perfect supercell for the step to the valence-band top (48 atoms, 1 k-point): 64 s on 16 vCPUs (Intel Xeon).", "Our DFT code, HSE06 single point with band edges for the step to the valence-band top (8 atoms, 100 k-points): 2.4 min on 16 vCPUs (Intel Xeon).", "Its runs, timed or not, include those on the perfect crystal, and the semilocal search for the defect's structures."]}}